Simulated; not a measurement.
{"guest": "Mg", "face": "CoSi₂(111)", "about": "Mg in place of Co, from the face inwards. That bears on whether it gathers at the face of a growing film of CoSi2, or is buried in it. The face was cut from the crystal with a = 5.35 Å, with Si outermost. ", "method": "Plane-wave PAW DFT in VASP 6.6.1, with its usual datasets at 450 eV. rev-vdW-DF2 made the structures, from the proposals of the learned potential PET-MAD. RPBE, BEEF-vdW and r²SCAN+rVV10 are single points on those, with all lengths scaled to each one's own lattice. The face is an ideal one, in a small cell with no other defect, and energies are electronic unless they say otherwise. The slab is Co16Si32, 10.7 Å thick with its lowest 12 atoms held, in a cell of 0.50 nm² by 24.3 Å. Its k-mesh is 3×3 for structures and 5×5 for energies, which are extrapolated from a Gaussian smearing of 0.2 eV, and have a dipole correction. The slab's runs have no spin, and each state was tested for a magnet from one start in rev-vdW-DF2. Against rev-vdW-DF2's, lengths are +0.7% in RPBE, +0.2% in BEEF-vdW, -0.7% in r²SCAN+rVV10. The guest is counted from solid Mg, and the atom that it replaces from ferromagnetic solid Co, which needn't be in equilibrium with this compound.", "search": "One Co atom was replaced in each of 2 of its planes. At each site, PET-MAD relaxed 32 starts up to 1.5 Å off the site, and DFT the lowest one or two that stayed within 2.4 Å of it and left the other atoms on theirs. Any structure in which whole planes of the film had slid was set aside, even if lower, since these values are for the unfaulted film. The guest may be lower between the atoms, on top of the face, or where a neighbour has filled the site, none of which is sought here, and nor is any barrier.", "known_errors": ["Our check against measurements, mostly quoted ones, had only lone atoms in pure metals, with no halogen and only two on a lattice site. It added the interstitials' zero-point energies. For the deepest H's energy against the enthalpy of solution in the bulk, in 14 cases (H), rev-vdW-DF2 was off by a mean 0.11 eV (24% of their mean size), and by 21% in the changes between them, which met our mark. The first figure is 42% in RPBE, 52% in BEEF-vdW and 23% in r²SCAN+rVV10. For the face's state against the deepest, beside the enthalpy of segregation, in 15 cases (C, S, Si and H), rev-vdW-DF2 was off by a mean 0.29 eV (23% of their mean size), and by 56% in the changes between them, which missed our mark. The first figure is 25% in RPBE, 25% in BEEF-vdW and 30% in r²SCAN+rVV10. Those on a lattice site were off by 0.70 eV (50%) and 0.75 eV (79%), against measurements that we had marked beforehand as weak.", "In random samples, the differences between a case's states and tops moved by a mean 0.01 eV (1% of their mean size) and at most 0.10 eV, in 174 cases, with two more k-points each way in rev-vdW-DF2. Lone atoms' formation energies then moved by a mean 0.01 eV (1% of their mean size) and at most 0.14 eV, in 171 cases. The Bader charges' grid wasn't tested.", "Our DFT code, a second code with its own datasets, differed on the energies between states and tops by a mean 0.02 eV (1% of their mean size) and at most 0.14 eV, in 122 cases, and in r²SCAN+rVV10 by a mean 0.02 eV (1% of their mean size) and at most 0.15 eV, in 122 cases. It didn't repeat the formation energies.", "On lattice sites, a larger slab moved those differences in rev-vdW-DF2 by a mean 0.11 eV (13% of their mean size) and at most 0.53 eV, in 18 cases, and the formation energies by a mean 0.09 eV (5% of their mean size) and at most 0.59 eV, in 20 cases.", "Between the atoms, a larger slab moved those differences in rev-vdW-DF2 by a mean 0.08 eV (4% of their mean size) and at most 0.37 eV, in 9 cases, and the formation energies by a mean 0.05 eV (4% of their mean size) and at most 0.20 eV, in 9 cases.", "With three times the starts, on the same potential, 1 of 119 states and 1 of 15 tops were new or over 0.05 eV lower."], "sites": [{"site_under_the_outermost_atoms_Å": 0.7, "the_guest_lies": "beside or over the vacancy, rather than in it", "formation_energy_eV": {"rev-vdW-DF2": 1.11, "RPBE": 1.29, "BEEF-vdW": 1.18, "r²SCAN+rVV10": 1.08, "range": "0.21 eV, 18% of their mean size", "signs": "agree"}, "in_rev-vdW-DF2": {"move_off_the_site_Å": 1.96, "height_over_the_clean_face's_outermost_atoms_Å": 1.28, "nearest_neighbours_Å": {"Si": [2.62, 2.62, 2.62]}, "bader_charge_e": 1.22, "largest_move_of_a_film_atom_Å": 0.13, "it_and_its_neighbours_Å": "Mg 0.00 0.00 1.28; Si 0.00 2.31 0.03; Si 2.00 -1.15 0.03; Si -2.00 -1.15 0.03"}}, {"site_under_the_outermost_atoms_Å": 3.8, "outcome": "No minimum was found with the guest on that site. DFT's starts ended 2 with one of the film's atoms moved by over 1.5 Å."}], "run_times": ["rev-vdW-DF2 single points on a crystal at several volumes in VASP, 3 runs (2 to 3 atoms): 390 to 495 s each on 16 vCPUs (AMD EPYC).", "RPBE single points on a crystal at several volumes in VASP, 3 runs (2 to 3 atoms): 32 to 76 s each on 16 vCPUs (AMD EPYC).", "BEEF-vdW single points on a crystal at several volumes in VASP, 3 runs (2 to 3 atoms): 399 to 449 s each on 16 vCPUs (AMD EPYC).", "r²SCAN+rVV10 single points on a crystal at several volumes in VASP, 3 runs (2 to 3 atoms): 148 to 214 s each on 16 vCPUs (AMD EPYC).", "a search with the learned potential PET-MAD, 3 runs (48 atoms): 49 to 75 s each on 16 vCPUs (AMD EPYC).", "rev-vdW-DF2 relaxation of a slab in VASP, with the learned potential PET-MAD choosing the steps, 5 runs (48 atoms): 300 to 993 s each on 16 vCPUs (AMD EPYC, Intel Xeon).", "rev-vdW-DF2 single point on a slab in VASP, with Bader's charges by critic2, 2 runs (48 atoms): 364 to 617 s each on 16 vCPUs (AMD EPYC).", "RPBE, BEEF-vdW and r²SCAN+rVV10 single points on a slab in VASP, 2 runs (48 atoms): 1,640 to 1,664 s each on 16 vCPUs (AMD EPYC).", "rev-vdW-DF2 test for spin in VASP, 2 runs (48 atoms): 543 to 717 s each on 16 vCPUs (Intel Xeon)."]}